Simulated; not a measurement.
{"formula": "CoTcO4Cl", "space_group": "P-1", "property": "refractive index and optical absorption", "method": {"name": "r²SCAN+U+rVV10 by independent particles, moved to HSE06's gap, without excitons, local fields, phonons or spin–orbit coupling", "program": "dft", "known_error": "We have no test on magnets, and in our tests on 54 other crystals with direct gaps over 1.2 eV, it missed the refractive index measured below the gap by 3% on average."}, "notes": ["In a magnet one shift for all transitions is crude, and those within an ion's own shell, which colour many such crystals, are missing.", "The onsets share the error of HSE06's gap. In our tests on 44 magnetic insulators of 3d metals, HSE06 missed the measured gap, mostly an edge of absorption, by 0.7 eV on average, and was usually too wide.", "Coordinates of k are in the reciprocal axes of the conventional cell.", "The remaining notes are on the crystal's structure and ground state.", "In our tests on oxides, the gap in r²SCAN with a U missed measured ones by 0.5 eV on average, and was about as often too wide as too narrow.", "r²SCAN+U+rVV10 can choose the wrong magnetic order, or give one to a crystal that really has none.", "With a U, an order of the d orbitals can distort a crystal far more than it really does."], "caution": "The crystal's structure or ground state is in some doubt; see the notes after the results.", "structure": {"cell": {"a": 5.821, "b": 6.054, "c": 6.854, "alpha": 103.15, "beta": 111.65, "gamma": 95.57}, "sites": [["Co", "2i", 0.1833, 0.3903, 0.3892], ["Tc", "2i", 0.1935, 0.2292, 0.8461], ["O", "2i", 0.0324, 0.9502, 0.7111], ["O", "2i", 0.1161, 0.4104, 0.6713], ["O", "2i", 0.1182, 0.3301, 0.0654], ["O", "2i", 0.4954, 0.766, 0.0636], ["Cl", "2i", 0.445, 0.7588, 0.5365]], "relaxed_in": "r²SCAN+U+rVV10 (U = 2.3 eV on Co)", "starting_structure": "a calculated one from the Alexandria database"}, "values": {"refractive_index_at_long_wavelengths": 2.2, "electronic_permittivity": 4.84, "refractive_index_at_589_nm": 2.34, "refractive_index_at_589_nm_by_polarisation": {"at 17° from a": 2.29, "at 38° from b": 2.35, "at 56° from c": 2.38}, "birefringence_at_long_wavelengths": 0.059, "birefringence_at_589_nm": 0.087, "abbe_number": null, "onset_of_direct_absorption_at_1_per_μm_eV": 2.66, "onset_above_band_gap_eV": 0.21, "onset_of_direct_absorption_at_10_per_μm_eV": 3.15, "direct_absorption_at_589_nm_per_μm": 0, "efficiency_of_an_ideal_solar_cell_0.5_μm_thick_by_direct_absorption_percent": 9.0}, "ground_state": {"method": "r²SCAN+U+rVV10", "program": "dft", "energy_above_hull_meV_per_atom": 19, "magnetic_order": "ferromagnetic", "kind_of_order_is_decided_in_this_method": false}, "notes_on_the_results": {"notes": ["Every transition is moved up by 0.74 eV, which makes the least direct gap 2.54 eV, as in HSE06. The band gap in HSE06 is 2.45 eV, and without a phonon or the flip of a spin nothing is absorbed between the two.", "The transition across r²SCAN+U+rVV10's least direct gap, at the zone-boundary point k = (0.5, 0, −0.5), is weak: its Kane energy 2|p|²/m is 0.06 eV, as a mean over polarisations. The first transition at that point whose mean Kane energy is 1 eV or more lies 2.39 eV higher.", "Some polarisation reaches 1 per μm at 2.59 eV, and at 2.79 eV all of them do, a spread of 0.20 eV. The first polarisation lies at 27° from b and the last at 13° from a, 70° apart.", "Up to 10 eV, the mean ε₂, smoothed by 0.1 eV, has peaks of 2.8 at 4.0 eV, 6.1 at 5.0 eV and 4.2 at 7.3 eV.", "The mean index rises by 0.1726 from 656 to 486 nm, for an Abbe number of 7.8, which doesn't count, since the crystal absorbs at or near those wavelengths.", "Sunlight (AM1.5G) offers 6.9 mA/cm² above the band gap of 2.45 eV, of which a film 500 nm thick on a mirror, with no reflection at its front, absorbs 4.6 by direct transitions. With only the radiative loss of a perfect absorber with that gap, a film's efficiency would be 9.0%.", "The remaining notes are on the crystal's structure and ground state.", "The crystal's relaxation began in space group C2/m with 14 atoms in the primitive cell, and didn't keep that symmetry.", "The crystal's strongest bonds, judged by their lengths, formed layers before its relaxation, and now form a three-dimensional network.", "The magnetic order is undecided, since the lowest states are too close to rank with confidence.", "The gap depends on the order: in r²SCAN+U+rVV10 and on the same k-points, another state, with opposed spins and no net moment, has a gap that is 0.19 eV wider."]}, "run_times": {"this_property": ["HSE06 single point with band energies (14 atoms, 36 k-points, bands at 8 k-points, spin-polarised): 2.0 min on 16 vCPUs (Intel Xeon).", "r²SCAN+U+rVV10 single point with independent-particle optics (14 atoms, 288 k-points, 131 bands, k·p interpolation between the k-points, spin-polarised): 2.5 min on 16 vCPUs (Intel Xeon).", "r²SCAN+U+rVV10 single point with independent-particle optics (14 atoms, 288 k-points, 1 k-point for the optics, 41 empty bands, spin-polarised): 3.8 min on 16 vCPUs (Intel Xeon).", "Together these used 2.2 vCPU-hours."]}}